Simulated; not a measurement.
{"reaction": "MoEt6 + H2O → MoEt5(OH) + C2H6", "what": "Exchange of Et in hexaethylmolybdenum with H2O, in the gas", "ligands": {"Et": "ethyl", "OH": "hydroxo"}, "about": "Each species is calculated as one uncharged molecule in vacuum, in its lowest form found, whatever its form in a real solid, liquid or vapour. Molecules are chosen to fill series, and some have never been made.", "series": ["Exchange of X in MoX6 with H2O, in the gas"], "method": {"program": "The DFT code, in Gaussian basis sets, with all electrons and scalar relativity (X2C).", "structures": "Shapes, conformers and spins were searched with the learned potential OrbMol-v2. The lowest few of each spin were then relaxed in PBE0-D3(BJ), which also gave the harmonic vibrations. That used x2c-TZVPPall on C and H, and the energies' basis on other atoms.", "energies": "Single points on those structures, each with a search for lower electronic states, in x2c-TZVPPall (quadruple zeta from K on) with added diffuse functions, and with no counterpoise correction. Open shells are unrestricted, and so is a singlet where that lowers it. Each species has the spin that is lowest in ωB97M-V, which is the main method. ωB97M(2) is a double hybrid.", "CCSD(T)": "On restricted Hartree–Fock orbitals, in x2c-TZVPPall, plus MP2's change on going to x2c-QZVPPall with added diffuse functions. Hf to Hg instead have cc-pwCVTZ-PP and cc-pwCVQZ-PP, with core potentials. The valence is correlated, with any shells just under it, and the rest is frozen. It isn't extrapolated to a complete basis.", "thermal_terms": "An ideal gas at 1 bar, of rigid rotors with PBE0-D3(BJ)'s unscaled harmonic vibrations. The entropy of modes under about 100 cm⁻¹ is damped by Grimme's formula. Only one conformer counts, so entropies and free energies of floppy molecules are rough. All the methods share these terms, and the spin–orbit shift.", "charges_and_bond_orders": "Intrinsic charges and spin populations come from the DFT code's own form of intrinsic atomic orbitals, and bond orders are Wiberg–Mayer indices in similar orbitals.", "spin_orbit_coupling": "Its shift is that of self-consistent two-component PBE0, in a triple-zeta basis with spin–orbit core potentials on heavy atoms. A light degenerate radical has its first-order lowering instead, and a free F, Cl or Br atom has its hydride's shift plus that lowering (an atom's from the DFT code's built-in PBE atom)."}, "check_against_measurements": "This reaction counts as unchecked, as the check had too few cases like it. On 30 measured exchange enthalpies (nearly all the mean, per ligand, of replacing all of a centre's halides, methyls or hydrides with HF or water), ωB97M-V is off by a mean of 5 kJ/mol (11%), and passes the marks that were set beforehand.", "check_of_the_search": "Of 139 random reactions that were searched again, with 2.5 times the effort and other random starts, 0 of 263 species and 2 of 32 saddles came out over 4 kJ/mol lower. The largest fall in a barrier was 41 kJ/mol (13%). The reaction enthalpies moved by a mean of 0.1 kJ/mol (0.04%). That leaves out 1 whose repeat hadn't ended.", "products_less_reactants": {"enthalpy_at_298_K_kJ_per_mol": {"ωB97M-V": -133.8, "PBE0-D3(BJ)": -129.3, "r²SCAN-D4": -139.1, "ωB97M(2)": -138.0, "CCSD(T)": -128.8}, "agreement": "The 5 values agree on its sign. They span 10 kJ/mol, or 8% of ωB97M-V's.", "its_parts_kJ_per_mol": {"ωB97M-V electronic energy": -135.0, "spin–orbit shift": 0.2, "PBE0-D3(BJ) zero-point energy": 6.3, "heating to 298 K": -5.2}, "PBE0-D3(BJ)_entropy_at_298_K_J_per_mol_K": -2, "ωB97M-V_Gibbs_energy_at_1_bar_kJ_per_mol": {"298 K": -133, "500 K": -135, "700 K": -136}, "D3(BJ)_dispersion's_part_of_PBE0's_value_kJ_per_mol": 14.5}, "barrier": {"path": "One step, in the reactant's spin, in which one molecule of the co-reactant binds to the centre, and passes a hydrogen to the leaving ligand's donor atom. No other mechanism was searched, and one may be faster. Any complex of the two reactants isn't calculated here. Where a Lewis acid meets a base such as NH3 or H2O, the barrier from their complex can be higher by 100 kJ/mol or more.", "search": "It's the lowest found in 48 tries with the learned potential OrbMol-v2, refined in PBE0-D3(BJ). Only the potential's own saddle, which lies close by, was followed downhill to both sides.", "check_against_measurements": "This kind of step is unchecked, as the check had no such case. A check on 9 measured activation energies (of β-hydride elimination from alkyls of B, Al and Ga, and of the decay of SiH4, Si2H6 and GeH4) missed its marks, as only 5 gave a saddle in PBE0. With ωB97M-V added for such saddles, 9 of the same cases give one, and ωB97M-V is off by a mean of 10 kJ/mol (6.3%), and most on Si2H6, whose saddle lies under its products. Its changes between like molecules are 83% off, and too few are clear for a verdict.", "from_the_separate_reactants_to_the_saddle_without_tunnelling": {"enthalpy_at_298_K_kJ_per_mol": {"ωB97M-V": 68.3, "PBE0-D3(BJ)": 64.9, "r²SCAN-D4": 54.3, "ωB97M(2)": 67.6, "CCSD(T)": 72.6}, "agreement": "The 5 values agree on its sign. They span 18 kJ/mol, or 27% of ωB97M-V's.", "its_parts_kJ_per_mol": {"ωB97M-V electronic energy": 73.4, "spin–orbit shift": 0.1, "PBE0-D3(BJ) zero-point energy": 1.0, "heating to 298 K": -6.3}, "PBE0-D3(BJ)_entropy_at_298_K_J_per_mol_K": -159, "ωB97M-V_Gibbs_energy_at_1_bar_kJ_per_mol": {"298 K": 116, "500 K": 147, "700 K": 178}, "D3(BJ)_dispersion's_part_of_PBE0's_value_kJ_per_mol": -10.2}, "saddle_in_PBE0-D3(BJ)": {"imaginary_wavenumber_cm⁻¹": 1236, "breaking": [{"bond": "O–H", "length_Å": 1.208, "order": 0.43}, {"bond": "Mo–C", "length_Å": 2.514, "order": 0.39}], "forming": [{"bond": "C–H", "length_Å": 1.413, "order": 0.38}, {"bond": "Mo–O", "length_Å": 2.232, "order": 0.39}], "moving_hydrogen's_intrinsic_charge_e": 0.28, "centre's_intrinsic_charge_e": 1.33, "atoms_Å": "Mo 0.000 0.000 0.000; C 0.111 1.041 2.962; C 0.964 0.660 1.771; H -0.739 1.672 2.701; H -0.277 0.157 3.473; H 0.709 1.594 3.694; H 1.360 1.557 1.264; H 1.822 0.063 2.061; C -1.925 2.290 -1.332; C -0.907 1.928 -0.271; H -2.090 3.370 -1.384; H -1.610 1.966 -2.328; H -2.895 1.830 -1.135; H -0.017 2.558 -0.387; H -1.298 2.174 0.724; C 0.915 -2.448 2.648; C -0.045 -1.971 1.560; H 0.408 -3.136 3.331; H 1.775 -2.975 2.230; H 1.303 -1.624 3.249; H -0.860 -1.422 2.029; H -0.489 -2.827 1.052; C -2.876 0.105 1.260; C -2.106 -0.498 0.092; H -3.037 1.177 1.148; H -3.861 -0.366 1.333; H -2.387 -0.052 2.225; H -2.193 -1.583 0.140; H -2.554 -0.175 -0.846; C -1.072 -1.499 -2.605; C -0.247 -1.782 -1.360; H -0.969 -2.335 -3.306; H -2.134 -1.402 -2.386; H -0.757 -0.603 -3.141; H -0.694 -2.611 -0.816; H 0.745 -2.114 -1.678; C 2.198 1.544 -1.442; C 1.028 0.633 -1.788; H 2.893 1.056 -0.758; H 2.755 1.796 -2.350; H 1.885 2.489 -0.993; H 1.403 -0.235 -2.329; H 0.313 1.144 -2.435; O 1.953 -1.071 0.136; H 1.033 -1.563 0.744; H 2.101 -1.597 -0.652"}}, "rates": {"method": "Transition-state theory for this one path, with no tunnelling or recrossing, for a free precursor molecule in 100 Pa of the co-reactant. It's capped where the step or its reverse would outrun the collisions of hard spheres 5 Å across. Where the two bind by over about 90 kJ/mol, most of the precursor can be held as their complex, and reacts more slowly than this. It's the forward rate alone, in the high-pressure limit, so a small molecule at a reactor's pressure can be far slower, and a surface far faster. The rates aren't checked against measurements, and an error of 10 kJ/mol changes one 8-fold at 300 °C. The methods share their entropies, whose error can be tenfold too, and isn't in the spread.", "200 °C": {"log10_of_the_rate_per_s": {"ωB97M-V": -5.8, "PBE0-D3(BJ)": -5.4, "r²SCAN-D4": -4.2, "ωB97M(2)": -5.7, "CCSD(T)": -6.3}, "spread_across_methods_in_powers_of_ten": 2.0, "in_ωB97M-V": {"set_by": "the saddle", "ΔH_kJ_per_mol": 68, "log10_of_the_prefactor_of_exp(−ΔH/RT)_per_s": 1.8}}, "300 °C": {"log10_of_the_rate_per_s": {"ωB97M-V": -4.4, "PBE0-D3(BJ)": -4.0, "r²SCAN-D4": -3.1, "ωB97M(2)": -4.3, "CCSD(T)": -4.7}, "spread_across_methods_in_powers_of_ten": 1.7, "in_ωB97M-V": {"set_by": "the saddle", "ΔH_kJ_per_mol": 69, "log10_of_the_prefactor_of_exp(−ΔH/RT)_per_s": 1.9}}, "400 °C": {"log10_of_the_rate_per_s": {"ωB97M-V": -3.3, "PBE0-D3(BJ)": -3.1, "r²SCAN-D4": -2.2, "ωB97M(2)": -3.3, "CCSD(T)": -3.7}, "spread_across_methods_in_powers_of_ten": 1.4, "in_ωB97M-V": {"set_by": "the saddle", "ΔH_kJ_per_mol": 70, "log10_of_the_prefactor_of_exp(−ΔH/RT)_per_s": 2.1}}}, "species": [{"species": "MoEt6", "name": "hexaethylmolybdenum", "formula": "C12H30Mo", "spin": "singlet", "starts_relaxed": {"by the learned potential": 52, "by DFT, until clearly higher": 3}, "in_PBE0-D3(BJ)": {"bonds_to_the_centre": [{"ligand": "Et", "count": 3, "distances_Å": {"Mo–C": 2.127}, "bond_order": 0.87, "relaxed_force_constant_N_per_m": 168, "ligand's_intrinsic_charge_e": -0.23}, {"ligand": "Et", "count": 3, "distances_Å": {"Mo–C": 2.196}, "bond_order": 0.82, "relaxed_force_constant_N_per_m": 149, "ligand's_intrinsic_charge_e": -0.18}], "angles_degrees": {"C–Mo–C": [75, 76, 96, 125, 126, 138]}, "centre's_charge_e": {"intrinsic": 1.22, "Bader": 1.74}, "dipole_moment_D": 1.22, "highest_filled_level_eV": -6.29, "orbital_gap_eV": 4.55, "zero_point_energy_kJ_per_mol": 1029.1, "entropy_at_298_K_J_per_mol_K": 595, "strongest_harmonic_infrared_bands_[cm⁻¹,km/mol]": [[1181, 129], [3030, 218], [3062, 77], [3088, 100], [3136, 166]], "atoms_Å": "Mo 0.000 0.000 0.000; C 0.343 1.496 2.692; C 1.135 0.739 1.640; H -0.285 2.276 2.257; H -0.309 0.829 3.261; H 1.008 1.983 3.413; H 1.752 1.446 1.059; H 1.819 0.030 2.104; C -1.278 2.054 -1.935; C -0.954 1.842 -0.466; H -1.611 3.079 -2.122; H -0.415 1.874 -2.580; H -2.080 1.392 -2.268; H -0.115 2.496 -0.173; H -1.801 2.113 0.162; C 1.100 -2.429 1.494; C -0.168 -1.588 1.507; H 1.079 -3.177 0.702; H 2.015 -1.846 1.362; H 1.213 -2.963 2.444; H -0.289 -1.099 2.475; H -1.031 -2.235 1.354; C -2.730 -0.031 1.374; C -2.140 -0.494 0.050; H -2.347 0.933 1.715; H -3.816 0.084 1.288; H -2.543 -0.750 2.171; H -2.339 -1.557 -0.081; H -2.613 0.034 -0.780; C -0.902 -1.565 -2.464; C -0.168 -1.855 -1.163; H -0.677 -2.336 -3.208; H -1.982 -1.555 -2.323; H -0.629 -0.610 -2.921; H -0.684 -2.652 -0.629; H 0.847 -2.199 -1.370; C 2.873 -0.470 -1.061; C 1.549 0.169 -1.446; H 2.805 -1.560 -1.055; H 3.661 -0.203 -1.772; H 3.212 -0.157 -0.072; H 1.277 -0.086 -2.469; H 1.641 1.268 -1.403"}}, {"species": "H2O", "name": "water", "formula": "H2O", "smiles": "O", "spin": "singlet"}, {"species": "MoEt5(OH)", "name": "pentaethyl(hydroxo)molybdenum", "formula": "C10H26MoO", "spin": "singlet", "starts_relaxed": {"by the learned potential": 48, "by DFT, until clearly higher": 3}, "in_PBE0-D3(BJ)": {"bonds_to_the_centre": [{"ligand": "Et", "count": 2, "distances_Å": {"Mo–C": 2.159}, "bond_order": 0.79, "relaxed_force_constant_N_per_m": 189, "ligand's_intrinsic_charge_e": -0.09}, {"ligand": "Et", "count": 1, "distances_Å": {"Mo–C": 2.237}, "bond_order": 0.76, "relaxed_force_constant_N_per_m": 140, "ligand's_intrinsic_charge_e": -0.23}, {"ligand": "Et", "count": 1, "distances_Å": {"Mo–C": 2.148}, "bond_order": 0.88, "relaxed_force_constant_N_per_m": 171, "ligand's_intrinsic_charge_e": -0.19}, {"ligand": "Et", "count": 1, "distances_Å": {"Mo–C": 2.173}, "bond_order": 0.83, "relaxed_force_constant_N_per_m": 168, "ligand's_intrinsic_charge_e": -0.18}, {"ligand": "OH", "count": 1, "distances_Å": {"Mo–O": 1.898}, "bond_order": 0.85, "relaxed_force_constant_N_per_m": 312, "ligand's_intrinsic_charge_e": -0.37}], "angles_degrees": {"C–Mo–C": [76, 77, 78, 105, 116, 127, 137, 148], "C–Mo–O": [80, 87, 90, 122, 146]}, "centre's_charge_e": {"intrinsic": 1.29, "Bader": 1.89}, "dipole_moment_D": 0.84, "highest_filled_level_eV": -6.45, "orbital_gap_eV": 4.73, "zero_point_energy_kJ_per_mol": 896.0, "entropy_at_298_K_J_per_mol_K": 554, "strongest_harmonic_infrared_bands_[cm⁻¹,km/mol]": [[618, 156], [684, 77], [1187, 115], [3030, 170], [3917, 70]], "atoms_Å": "Mo 0.000 0.000 0.000; C -1.090 2.183 0.646; C -0.487 1.283 1.667; H -2.164 2.335 0.755; H -0.570 3.134 0.542; H -1.015 1.738 -0.396; H -1.195 0.838 2.361; H 0.348 1.717 2.201; C 2.239 2.403 0.886; C 1.543 1.608 -0.194; H 2.657 1.788 1.684; H 1.576 3.139 1.350; H 3.070 2.974 0.457; H 1.218 2.301 -0.972; H 2.260 0.929 -0.674; C -2.117 -1.610 1.531; C -2.034 -0.526 0.468; H -1.566 -2.505 1.237; H -1.715 -1.272 2.489; H -3.154 -1.911 1.710; H -2.351 -0.936 -0.501; H -2.700 0.300 0.708; C 1.110 0.071 -2.951; C -0.043 0.526 -2.082; H 0.847 0.134 -4.012; H 1.988 0.702 -2.804; H 1.389 -0.961 -2.738; H -0.933 -0.097 -2.281; H -0.310 1.559 -2.308; C 2.831 -1.105 0.979; C 1.499 -0.572 1.466; H 2.746 -1.781 0.126; H 3.351 -1.647 1.777; H 3.488 -0.288 0.676; H 0.887 -1.371 1.917; H 1.663 0.163 2.246; O 0.337 -1.782 -0.558; H 0.717 -2.481 -0.027"}}, {"species": "C2H6", "name": "ethane", "formula": "C2H6", "smiles": "CC", "spin": "singlet"}], "run_times": ["search over shapes, conformers and spins, with the learned potential OrbMol-v2, 4 runs (3 to 43 atoms): 12 to 580 s each on 4 vCPUs (AMD EPYC, Intel Xeon).", "PBE0-D3(BJ) relaxations and vibrations, in the DFT code, 2 runs (38 to 43 atoms): 722 to 779 s each on 16 vCPUs (AMD EPYC).", "single points in four functionals, with PBE0's charges and bond orders, in the DFT code, 3 runs (38 to 46 atoms): 292 to 544 s each on 16 vCPUs (AMD EPYC).", "PBE0-D3(BJ) relaxations and vibrations, in the DFT code, 2 runs (3 to 8 atoms): 7 to 12 s each on 4 vCPUs (AMD EPYC).", "single points in four functionals, with PBE0's charges and bond orders, in the DFT code, 2 runs (3 to 8 atoms): 13 to 19 s each on 4 vCPUs (AMD EPYC).", "PBE0 single points without and with spin–orbit coupling, in the DFT code, 3 runs (38 to 46 atoms): 40 to 49 s each on 16 vCPUs (AMD EPYC).", "CCSD(T) in a triple-zeta basis, and MP2 in a quadruple-zeta one, in the DFT code, 3 runs (38 to 46 atoms): 136 to 270 s each on one H200.", "PBE0 single points without and with spin–orbit coupling, in the DFT code, 2 runs (3 to 8 atoms): 3 to 5 s each on 4 vCPUs (AMD EPYC).", "CCSD(T) in a triple-zeta basis, and MP2 in a quadruple-zeta one, in the DFT code, 2 runs (3 to 8 atoms): 3 to 8 s each on 4 vCPUs (AMD EPYC).", "search for the saddle point, with the learned potential OrbMol-v2 (46 atoms): 2,838 s on 4 vCPUs (AMD EPYC).", "PBE0-D3(BJ) saddle search and vibrations, in the DFT code (46 atoms): 529 s on 16 vCPUs (AMD EPYC)."]}